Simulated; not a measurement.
{"formula": "TiAs", "space_group": "P6_3/mmc", "property": "vacancy", "of": {"defect": "Ti vacancy", "charge": 0}, "method": {"name": "r²SCAN supercell, relaxed in a fixed cell", "program": "dft", "known_error": "In 25 pure metals the vacancy's energy was 0.3 eV from the measured one on average and up to 1.1 eV off; no alloy or metallic compound was checked, and of magnetic compounds only two oxides, whose O vacancies were 0.3 and 0.9 eV too high."}, "notes": ["It is in a supercell of 56 atoms that repeats every 9.6 Å.", "In the compound the chemical potential of Ti is at most its element's, and wherever it is lower, the vacancy costs less by as much."], "values": {"formation_energy_with_its_atom_put_in_its_element_eV": 2.33, "the_same_with_no_atom_moved_eV": 2.5, "element_as": "ω-Ti (space group P6/mmm, lower in r²SCAN than its usual form)", "change_of_net_moment_muB": 0.0}, "structure": {"cell": {"a": 3.643, "c": 12.026}, "sites": [["Ti", "4f", "1/3", "2/3", 0.6175], ["As", "2a", 0, 0, 0], ["As", "2c", "1/3", "2/3", 0.25]], "relaxed_in": "r²SCAN", "starting_structure": "a calculated one from the Materials Project"}, "ground_state": {"method": "r²SCAN", "program": "dft", "energy_above_hull_meV_per_atom": 0, "magnetic_order": "none"}, "notes_on_the_results": {"notes": ["Relaxing moves the nearest atoms: 6 As by 0.07 Å inwards on average.", "A learned potential (PET-OMat) gave DFT its first guess, and found no other low minimum by pushing the atoms around this vacancy."]}, "run_times": {"this_property": ["The learned potential PET-OMat, relaxations of a supercell with a vacancy (55 atoms, 1 defect position): 36 s on 16 vCPUs (AMD EPYC).", "r²SCAN relaxation in a fixed cell, 2 runs (3×3×3 k-mesh, 4 steps): 51 s (56 atoms) and 61 s (55 atoms) on 16 vCPUs (AMD EPYC).", "r²SCAN single point, 4 runs (55 atoms): from 43 s (3×3×3 k-mesh) to 2.0 min (180 k-points) on 16 vCPUs (AMD EPYC), summing to 5.4 min.", "r²SCAN single point, 2 runs (8 atoms): 9 s (189 k-points) and 21 s (1,260 k-points) on 4 vCPUs (AMD EPYC).", "Together these used 2.1 vCPU-hours.", "Its runs, timed or not, include those on the perfect crystal, but not any shared ones behind its element's energy."]}}